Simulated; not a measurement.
{"formula": "Sc8Ge3PTe4", "space_group": "R-3m", "property": "relaxed structure and formation energy", "method": {"name": "r²SCAN", "program": "dft", "known_error": "On compounds other than oxides and halides in our tests, it missed measured formation enthalpies by 0.06 eV per atom and volumes by 1.6% on average. Its competing phases and elements may have used any of our builds. Put on one zero, their energies agreed within 0.13 meV per atom in nine of ten, but about one magnetic run in fifty ended in another state."}, "notes": ["A learned potential took the relaxation's first steps, and DFT finished it. No distortion of lower symmetry was looked for, except any that an order of spins or orbitals brings, so the crystal may be unstable against one.", "The values with spin–orbit coupling rest on a further run, with no atom moved. All the others leave it out.", "The hull is built from a list of measured and predicted phases of these elements, in the same method. Most of those were relaxed by a learned potential and then loosely by DFT, which in a few left the potential's cell as it was.", "In our tests the cohesive energies of 22 transition metals missed by 0.4 eV per atom on average, and a compound carries its elements' errors in proportion.", "The states at the Fermi level are averaged over about 0.1 eV.", "A label such as Sc1 counts that element's sites, in the structure's order.", "The formation energy is relative to hcp Sc (ferromagnetic in r²SCAN, unlike the real metal; the moments lower that metal by about 40 meV per Sc atom), diamond Ge, black P (measured enthalpies usually start from red P or else from white P, which lies higher) and trigonal Te.", "Our list of phases has no other structure of this formula, so none was compared."], "values": {"formation_energy_eV_per_atom": -1.288, "energy_above_hull_meV_per_atom": 19, "cohesive_energy_eV_per_atom": 4.81, "band_gap_eV": 0.0, "states_at_fermi_level_per_eV_per_atom": 0.21, "unenhanced_sommerfeld_coefficient_mJ_per_K2_per_mol_of_atoms": 0.49, "density_g_per_cm3": 5.05, "volume_Å3_per_atom": 23.0, "magnetic_order": "none", "formation_energy_with_spin_orbit_eV_per_atom": -1.284, "band_gap_with_spin_orbit_eV": 0.0, "states_at_fermi_level_with_spin_orbit_per_eV_per_atom": 0.22, "dimensions_of_bonding": 3, "is_polar": false, "nearest_neighbours_Å": {"Sc–P": 2.7, "Sc–Ge": 2.71, "Sc–Te": 2.97}, "neighbours": {"Sc1": "3 Ge at 2.73 Å and 3 Te at 2.97 Å", "Sc2": "1 P at 2.70 Å, 2 Ge at 2.71 Å, 3 Te (2 at 2.99 and 1 at 3.00 Å) and 3 Sc (2 at 3.66 and 1 at 3.70 Å)", "Ge": "6 Sc (4 at 2.71 and 2 at 2.73 Å) [octahedron, angles 85 to 95°]", "P": "6 Sc at 2.70 Å [PSc₆ octahedron, angles 85 to 95°]", "Te1": "6 Sc at 3.00 Å [TeSc₆ octahedron, angles 84 to 96°]", "Te2": "6 Sc (2 at 2.97 and 4 at 2.99 Å) [TeSc₆ octahedron, angles 83 to 97°]"}, "shortest_distances_of_other_pairs_Å": {"Ge–Ge": 3.99}, "lowest_mixture_of_other_formulas": [{"formula": "Sc2GeTe", "space_group": "P6_3/mmc", "share_of_atoms": 0.75, "formation_energy_eV_per_atom": -1.204, "structure_is_by_analogy": true}, {"formula": "Sc2PTe", "space_group": "P6_3/mmc", "share_of_atoms": 0.25, "formation_energy_eV_per_atom": -1.615, "structure_is_by_analogy": true}], "energy_above_that_mixture_meV_per_atom": 19}, "structure": {"cell": {"a": 7.983, "c": 20.007}, "sites": [["Sc", "6c", 0, 0, 0.2394], ["Sc", "18h", 0.166, 0.834, 0.5713], ["Ge", "9d", 0.5, 0, 0.5], ["P", "3b", 0, 0, 0.5], ["Te", "3a", 0, 0, 0], ["Te", "9e", 0.5, 0, 0]], "relaxed_in": "r²SCAN", "before_relaxation": {"source": "a calculated one from the Alexandria database", "space_group": "R-3m", "cell": {"a": 7.981, "c": 20.056}, "sites": [["Sc", "6c", 0, 0, 0.2397], ["Sc", "18h", 0.1654, 0.8346, 0.5714], ["Ge", "9d", 0.5, 0, 0.5], ["P", "3b", 0, 0, 0.5], ["Te", "3a", 0, 0, 0], ["Te", "9e", 0.5, 0, 0]]}}, "notes_on_the_results": {"notes": ["Through its 3 Te, Sc1 shares edges with 3 Sc, and corners with 9 Sc (Sc–Te–Sc 84 to 180°). Through its 1 P and 3 Te, Sc2 shares edges with 5 Sc, and corners with 10 Sc (Sc–P/Te–Sc 84 to 180°). That count leaves out Ge.", "No lower state came from starting with parallel spins."]}, "run_times": {"relaxation_and_ground_state": ["The learned potential PET-MAD, first guess at the structure, which DFT may not use (16 atoms): 12 s on 4 vCPUs (AMD EPYC).", "r²SCAN single point, 2 runs (16 atoms): 14 s (108 k-points, light settings) and 17 s (3×3×3 k-mesh, spin-polarised) on 4 vCPUs (AMD EPYC).", "r²SCAN single point, 3 runs (16 atoms): from 8 s (108 k-points, spin-polarised, light settings) to 21 s (700 k-points) on 16 vCPUs (AMD EPYC), summing to 39 s.", "r²SCAN relaxation (16 atoms, 5×5×5 k-mesh, 4 steps): 11 s on 16 vCPUs (AMD EPYC).", "r²SCAN single point with band energies (16 atoms, 5×5×5 k-mesh, bands at 90 k-points): 15 s on 16 vCPUs (AMD EPYC).", "r²SCAN single point with density of states (16 atoms, 4×4×4 k-mesh, 8×8×8 k-mesh for the density of states): 12 s on 16 vCPUs (AMD EPYC).", "r²SCAN+SOC single point with density of states (16 atoms, 4×4×4 k-mesh, 8×8×8 k-mesh for the density of states): 36 s on 16 vCPUs (AMD EPYC).", "Together these used 33 vCPU-minutes."]}}